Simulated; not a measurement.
{"formula": "CaRe3(OH)3S4·3H2O", "space_group": "P-3", "property": "one free layer's structure and bands, and the energy to peel it off the crystal", "method": {"name": "r²SCAN+rVV10, with HSE06 for the gap that is marked so", "program": "dft", "known_error": "In our tests its exfoliation energies lay within the wide scatter of measurements for three crystals and 35% under the one measurement for a fourth, the gaps of 11 monolayers were on average a fifth narrower than tunnelling spectra give on a substrate (which itself narrows them), and the ionisation energies of three dichalcogenides were within 0.15 eV of the usual values on a substrate, so that with the narrow gaps their affinities came out 0.4 to 0.6 eV too large, while wide-gap BN's ionisation energy was 1.5 eV too small. Those tests were all without HSE06."}, "notes": ["Energies are for each Å² that the layer has in the crystal.", "The layers touch through hydrogen atoms and may be held by hydrogen bonds, which hold none of the crystals in our tests.", "The layer's other figures leave out spin–orbit coupling.", "The shortest contact between the crystal's layers is O–H.", "The layer was relaxed with about 14 Å of vacuum between its images, keeping its symmetry, and wasn't tested for distortions or unstable vibrations. Its cell is converged to about 0.3% by its stress, with any steps made between relaxations in fixed cells.", "The space group and the ground state are the bulk crystal's, as are the sizes of the errors in the later notes, though their warnings about the method hold for the layer too.", "The remaining notes are on the crystal's structure and ground state.", "The gap in r²SCAN+rVV10 is typically 20 to 30% too narrow, by our tests.", "With spin–orbit coupling a gap in r²SCAN+rVV10 is usually too narrow, so it needn't be nearer the real one than the gap without."], "caution": "Some of these results are doubtful; see the notes after them.", "values": {"exfoliation_energy_meV_per_Å2": 54.0, "exfoliation_energy_meV_per_atom": 70, "exfoliation_energy_without_relaxing_the_layer_meV_per_Å2": 114.0, "layer_band_gap_eV": 2.91, "layer_gap_is_direct": null, "layer_least_direct_gap_eV": 2.91, "layer_least_direct_gap_at": "M", "layer_band_gap_hse06_eV": 3.51, "layer_band_gap_with_spin_orbit_eV": 2.77, "layer_ionisation_energy_eV": 4.77, "layer_electron_affinity_eV": 1.86, "layer_magnetic_order": "none", "layer_thickness_between_outermost_nuclei_Å": 9.26, "layer_strain_when_freed_percent": 2.8, "layer_spacing_in_the_crystal_Å": 9.29, "shortest_contact_between_layers_Å": 1.72}, "structure": {"free_layer": {"layer_group_in_its_standard_setting": "p-3", "cell": {"a": 8.507, "b": 8.507, "gamma": 120.0}, "columns": ["element", "x", "y", "height_Å"], "atoms": [["Ca", 0.6667, 0.3333, -3.08], ["Ca", 0.3333, 0.6667, 3.08], ["Re", 0.1936, 0.1483, -1.051], ["Re", 0.8517, 0.0453, -1.051], ["Re", 0.9547, 0.8064, -1.051], ["Re", 0.0453, 0.1936, 1.051], ["Re", 0.1483, 0.9547, 1.051], ["Re", 0.8064, 0.8517, 1.051], ["O", 0.4102, 0.1202, -4.431], ["O", 0.7101, 0.5898, -4.431], ["O", 0.8798, 0.2899, -4.431], ["O", 0.4113, 0.3213, -2.232], ["O", 0.6787, 0.09, -2.232], ["O", 0.91, 0.5887, -2.232], ["O", 0.09, 0.4113, 2.232], ["O", 0.3213, 0.91, 2.232], ["O", 0.5887, 0.6787, 2.232], ["O", 0.1202, 0.7101, 4.431], ["O", 0.2899, 0.4102, 4.431], ["O", 0.5898, 0.8798, 4.431], ["H", 0.0025, 0.3813, -4.632], ["H", 0.3788, 0.9975, -4.632], ["H", 0.6188, 0.6212, -4.632], ["H", 0.3054, 0.1106, -3.964], ["H", 0.8052, 0.6946, -3.964], ["H", 0.8894, 0.1948, -3.964], ["H", 0.4445, 0.4426, -1.939], ["H", 0.5574, 0.0018, -1.939], ["H", 0.9981, 0.5555, -1.939], ["H", 0.0018, 0.4445, 1.939], ["H", 0.4426, 0.9981, 1.939], ["H", 0.5555, 0.5574, 1.939], ["H", 0.1106, 0.8052, 3.964], ["H", 0.1948, 0.3054, 3.964], ["H", 0.6946, 0.8894, 3.964], ["H", 0.3813, 0.3788, 4.632], ["H", 0.6212, 0.0025, 4.632], ["H", 0.9975, 0.6188, 4.632], ["S", 0.0, 0.0, -2.989], ["S", 0.0864, 0.3617, -0.98], ["S", 0.2753, 0.9136, -0.98], ["S", 0.6383, 0.7247, -0.98], ["S", 0.3617, 0.2753, 0.98], ["S", 0.7247, 0.0864, 0.98], ["S", 0.9136, 0.6383, 0.98], ["S", 0.0, 0.0, 2.989]], "relaxed_in": "r²SCAN+rVV10"}, "bulk_crystal": {"cell": {"a": 8.273, "c": 9.294}, "sites": [["Ca", "2d", "1/3", "2/3", 0.1157], ["Re", "6g", 0.0537, 0.2007, 0.3866], ["O", "6g", 0.1021, 0.4255, 0.2528], ["O", "6g", 0.1326, 0.7293, 0.9716], ["H", "6g", 0.0507, 0.4906, 0.3067], ["H", "6g", 0.136, 0.3262, 0.9621], ["H", "6g", 0.0626, 0.6769, 0.8805], ["S", "2c", 0, 0, 0.1831], ["S", "6g", 0.1025, 0.3763, 0.6043]], "relaxed_in": "r²SCAN+rVV10", "starting_structure": "a calculated one from the Materials Project"}}, "ground_state": {"method": "r²SCAN+rVV10", "program": "dft", "energy_above_hull_meV_per_atom": 0, "magnetic_order": "none"}, "notes_on_the_results": {"notes": ["The layer changes its shape when it's freed, with atoms moving by up to 1.2 Å.", "The layer's gap comes out indirect, with its valence top at M and its conduction bottom at Γ, but by under 0.1 eV, too little for the method to settle.", "In HSE06, by the DFT code, at the same positions and without spin–orbit coupling, the layer's gap is 3.51 eV, direct or nearly so. The crystal's gap in HSE06 is 3.46 eV.", "In the DFT code's r²SCAN+rVV10, the layer's gap is 2.77 eV with spin–orbit coupling and 2.91 eV without.", "The remaining notes are on the crystal's structure and ground state.", "The crystal's relaxation moved far from the starting structure."]}, "run_times": {"this_property": ["r²SCAN+rVV10 single point, 7 runs (46 atoms): from 8 s (3×3×3 k-mesh) to 18 s (9 k-points, spin-polarised, cell with vacuum) on 16 vCPUs (AMD EPYC), summing to 86 s.", "r²SCAN+rVV10 relaxation in a fixed cell, 4 runs (46 atoms, 9 k-points, cell with vacuum): from 23 s (7 steps) to 43 s (14 steps) on 16 vCPUs (AMD EPYC), summing to 1.9 min.", "r²SCAN+rVV10 single point with band energies, 4 runs (46 atoms, 9 k-points, cell with vacuum): from 26 s (bands at 19 k-points) to 83 s (bands at 66 k-points) on 16 vCPUs (AMD EPYC), summing to 3.5 min.", "HSE06 single point with band energies (46 atoms, 4 k-points, bands at 2 k-points, cell with vacuum): 30 s on 32 vCPUs (AMD EPYC).", "HSE06 single point with band energies (46 atoms, 18 k-points, bands at 1 k-point): 37 s on 16 vCPUs (AMD EPYC).", "r²SCAN+rVV10+SOC single point with band energies, 2 runs (46 atoms, 9 k-points, cell with vacuum): 35 s (with a search for the band edges over many further k-points) and 36 s (bands at 9 k-points) on 16 vCPUs (AMD EPYC).", "Together these used 2.6 vCPU-hours."]}}